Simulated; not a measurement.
{"formula": "Mn6FeIr", "space_group": "P4/mmm", "property": "magnetic ground state among collinear orders", "method": {"name": "r²SCAN", "program": "dft", "known_error": "On metals of V to Ni other than oxides and halides in our tests, it told rightly whether a magnet has a net moment or is an antiferromagnet in 82 of 96, made strong magnets' net moments 14% too large on average, and gave moments to 13 of 22 that have no magnetic order. Its competing phases and elements may have used any of our builds. Put on one zero, their energies agreed within 0.13 meV per atom in nine of ten, but about one magnetic run in fifty ended in another state."}, "notes": ["The moments are spins alone, and a site's is that within a sphere whose radius is about 0.4 of its atom's shortest bond.", "A label such as Mn1 counts that element's sites, in the structure's order.", "The values with spin–orbit coupling rest on a further run, with no atom moved and the spins started along c. All the others leave it out.", "Moments that are too large can reverse the polarisation's sign, as they do in iron.", "r²SCAN puts the magnetic metals Cr, Fe and Co too low in energy beside many of their compounds, so one that has been made can seem unstable, most of all where that element is among its competing phases.", "In our tests r²SCAN made most magnetic metals' net moments too large, a few by over half. A weak moment can be several times too large, and even a large one may not be real.", "r²SCAN's large moments on Mn made several metals' volumes over 5% too large in our tests."], "caution": "Some of these results are doubtful; see the notes after them.", "structure": {"cell": {"a": 5.316, "c": 3.861}, "sites": [["Mn", "2e", 0, 0.5, 0.5], ["Mn", "4j", 0.2502, 0.2502, 0], ["Fe", "1b", 0, 0, 0.5], ["Ir", "1d", 0.5, 0.5, 0.5]], "relaxed_in": "r²SCAN", "starting_structure": "a calculated one from the Alexandria database"}, "values": {"magnetic_order": "ferrimagnetic", "kind_of_order_is_decided_in_this_method": true, "net_moment_μB_per_formula_unit": 8.88, "magnetisation_T": 0.95, "site_moments_μB": {"Mn1": 3.47, "Mn2": [3.47, -3.8], "Fe": 2.6, "Ir": 0.2}, "spin_polarisation_at_fermi_level_percent": -72, "with_spin_orbit": {"sizes_of_spin_moments_μB": {"Mn": {"from": 3.47, "to": 3.79}, "Fe": 2.6, "Ir": 0.19}, "net_spin_moment_μB_per_formula_unit": 8.92}, "without_it_on_the_same_k_points": {"sizes_of_spin_moments_μB": {"Mn": {"from": 3.47, "to": 3.8}, "Fe": 2.6, "Ir": 0.2}, "net_spin_moment_μB_per_formula_unit": 8.93}, "list_of_orders": [{"order": "the ground state's order (spins opposed in all of the Mn2–Mn2 pairs at 2.66 Å, none of the Fe–Mn1 pairs at 2.66 Å and half of the Mn1–Mn2 pairs at 2.69 Å)", "energy_meV_per_magnetic_atom": -290}, {"order": "spins opposed in none of the Mn2–Mn2 pairs at 2.66 Å, all of the Fe–Mn1 pairs at 2.66 Å and all of the Mn1–Mn2 pairs at 2.69 Å", "energy_meV_per_magnetic_atom": -281}, {"order": "spins opposed in half of the Mn2–Mn2 pairs at 2.66 Å, half of the Fe–Mn1 pairs at 2.66 Å and half of the Mn1–Mn2 pairs at 2.69 Å", "energy_meV_per_magnetic_atom": -256}, {"order": "parallel spins", "energy_meV_per_magnetic_atom": 0}, {"order": "Fe opposed to Mn (spins opposed in none of the Mn2–Mn2 pairs at 2.66 Å, all of the Fe–Mn1 pairs at 2.66 Å and none of the Mn1–Mn2 pairs at 2.69 Å)", "energy_meV_per_magnetic_atom": 55}]}, "ground_state": {"method": "r²SCAN", "program": "dft", "energy_above_hull_meV_per_atom": 23}, "notes_on_the_results": {"notes": ["By their coarse meshes of k-points, the list's energies can be several meV off.", "The polarisation is averaged over about 0.1 eV, and is negative since it favours the minority spin.", "Spins are opposed in all of the Mn2–Mn2 pairs at 2.66 Å and in half of the Mn1–Mn2 pairs at 2.69 Å.", "This is the lowest state found from 39 collinear starts. The list's distances and energies, per Mn or Fe atom, are from rougher runs with fewer k-points, on one structure close to the final one. With the two compared states relaxed and with the full k-points, this state lies 253 meV per Mn or Fe atom below parallel spins. The list leaves out further states, from −248 up.", "By our own fit to the orders' energies, the couplings compete. So a non-collinear order, which this search leaves out, may be lower.", "In its magnetic order, a distortion strains the crystal by up to 2.6% and shifts atoms by up to 0.03 Å, which is averaged out in the structure that is given."]}}